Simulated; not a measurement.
{"formula": "CeAm5N6", "space_group": "C2/m", "property": "relaxed structure and formation energy", "method": {"name": "r²SCAN", "program": "dft", "known_error": "On compounds of Pa to Cm in our tests, with or without rVV10, it missed over 50 measured formation enthalpies by 0.07 to 0.08 eV per atom and 147 volumes by 2.2% on average."}, "notes": ["DFT took every step of the relaxation. No distortion of lower symmetry was looked for, except any that an order of spins or orbitals brings, so the crystal may be unstable against one.", "The values with spin–orbit coupling rest on a further run, with no atom moved and the spins started along c. All the others leave it out. With Pa to Cm we haven't tested the coupling's effect on the formation energy against measurement, and it can differ much between functionals and between programs.", "The hull is built from a list of measured and predicted phases of these elements, in the same method. Most of those were relaxed by a learned potential and then loosely by DFT, which in a few left the potential's cell as it was.", "In our tests the cohesive energies of Th to Cm missed by up to 1 eV per atom.", "The density takes Am's mass number as 243.", "The states at the Fermi level are averaged over about 0.1 eV.", "A label such as Am1 counts that element's sites, in the structure's order.", "The formation energy is relative to fcc Ce, distorted double hcp Am (antiferromagnetic in r²SCAN, unlike the real metal) and N₂ molecules.", "Our list of phases has no other structure of this formula, so none was compared.", "Nearly all the compounds of Am from which the hull is built are copies of like elements' compounds, so a missing competing phase is likelier than usual.", "r²SCAN leaves the 4f electron of trivalent Ce at the Fermi level, which can make an insulator a metal. A partly filled 4f shell has several states in r²SCAN, and a calculation can end in one that is up to 0.1 eV per atom above the lowest.", "A partly filled 5f shell has several states in r²SCAN, and a calculation can end in one that is up to 0.1 eV per atom above the lowest, with another gap and another ranking of the magnetic orders. In our tests, r²SCAN's volumes for metals with moments on americium ran from 4 to 15% too large. In our tests against measurement, r²SCAN bound trivalent americium too weakly, by about 0.8 eV for each Am atom, and tetravalent by 0.4. So it can make americium divalent where it really isn't.", "The moments on americium are the spins alone, without the orbital moment. In trivalent americium, the usual kind, the orbital moment cancels the spin, so americium may really have no moment.", "Americium has no stable isotope, so this crystal is radioactive.", "DFT can miss strong correlation in the 5f bands of americium, so the real states at the Fermi level may be quite different.", "r²SCAN can give a metal moments that are too large, or that the real one lacks, and can choose the wrong order.", "The moment on Ce is the spin alone, without the orbital moment, which opposes the spin and is usually larger."], "caution": "Some of these results are doubtful; see the notes after them.", "structure": {"cell": {"a": 6.143, "b": 10.641, "c": 6.15, "beta": 109.39}, "sites": [["Ce", "2a", 0, 0, 0], ["Am", "2d", 0, 0.5, 0.5], ["Am", "4g", 0, 0.3334, 0], ["Am", "4h", 0, 0.1681, 0.5], ["N", "4i", 0.2465, 0, 0.749], ["N", "8j", 0.2476, 0.1661, 0.246]], "relaxed_in": "r²SCAN", "before_relaxation": {"source": "a guess, made by putting other elements into another crystal's structure, with its cell estimated from like compounds, by learned potentials and a fit to DFT's volumes", "space_group": "C2/m", "cell": {"a": 6.191, "b": 10.72, "c": 6.193, "beta": 109.49}, "sites": [["Ce", "2a", 0, 0, 0], ["Am", "2d", 0, 0.5, 0.5], ["Am", "4g", 0, 0.3335, 0], ["Am", "4h", 0, 0.1666, 0.5], ["N", "4i", 0.2431, 0, 0.7551], ["N", "8j", 0.2442, 0.1624, 0.2458]]}}, "values": {"formation_energy_eV_per_atom": -1.367, "energy_above_hull_meV_per_atom": 3, "cohesive_energy_eV_per_atom": 5.05, "band_gap_eV": 0.0, "states_at_fermi_level_per_eV_per_atom": 0.7, "unenhanced_sommerfeld_coefficient_mJ_per_K2_per_mol_of_atoms": 1.64, "density_g_per_cm3": 12.61, "volume_Å3_per_atom": 15.8, "magnetic_order": "ferromagnetic", "kind_of_order_is_decided_in_this_method": true, "net_moment_μB_per_formula_unit": 31.0, "formation_energy_with_spin_orbit_eV_per_atom": -1.454, "band_gap_with_spin_orbit_eV": 0.0, "states_at_fermi_level_with_spin_orbit_per_eV_per_atom": 1.18, "dimensions_of_bonding": 3, "is_polar": false, "nearest_neighbours_Å": {"Ce–N": 2.49, "Am–N": 2.5}, "neighbours": {"Ce": "6 N (4 at 2.49 and 2 at 2.50 Å) and 12 Am (8 at 3.55 and 4 at 3.56 Å) [CeN₆ octahedron]", "Am1": "6 N at 2.52 Å, 10 Am (2 at 3.53 and 8 at 3.55 Å) and 2 Ce at 3.55 Å [AmN₆ octahedron]", "Am2": "6 N (4 at 2.50 and 2 at 2.52 Å), 9 Am (3 at 3.54 and 6 at 3.55 Å) and 3 Ce at 3.55 Å [AmN₆ octahedron]", "Am3": "6 N (2 at 2.51 and 4 at 2.52 Å), 10 Am at 3.53 to 3.58 Å and 2 Ce at 3.56 Å [AmN₆ octahedron]", "N1": "1 Ce at 2.50 Å and 5 Am (2 at 2.51 and 3 at 2.52 Å)", "N2": "1 Ce at 2.49 Å and 5 Am (2 at 2.50 and 3 at 2.52 Å)"}, "lowest_mixture_of_other_formulas": [{"formula": "CeAm4N5", "space_group": "R-3m", "share_of_atoms": 0.833, "formation_energy_eV_per_atom": -1.385, "structure_is_by_analogy": true}, {"formula": "AmN", "space_group": "Fm-3m", "share_of_atoms": 0.167, "formation_energy_eV_per_atom": -1.298, "structure_is_by_analogy": true}], "energy_above_that_mixture_meV_per_atom": 3}, "notes_on_the_results": {"notes": ["Through its 6 N, Ce shares edges with 12 Am, and corners with 6 Am. Through their 6 N, Am1 and Am3 each share edges with 2 Ce and 10 Am, and corners with 2 Ce and 4 Am (Am–N–Am 179°). Through its 6 N, Am2 shares edges with 3 Ce and 9 Am, and corners with 6 Am (Am–N–Am 179°).", "The relaxed crystal is itself among the listed phases, one built by analogy with a form of CeSm₅N₆.", "Spin–orbit coupling's change in the states at the Fermi level is so large that it may come from a sharp peak in the density of states, and is then unreliable."]}, "run_times": {"relaxation_and_ground_state": ["r²SCAN single point (12 atoms, 60 k-points, spin-polarised): 3.0 min on 4 vCPUs (Intel Xeon).", "r²SCAN single point, 36 runs (spin-polarised): from 54 s (12 atoms, 294 k-points, light settings) to 14 min (24 atoms, 256 k-points) on 16 vCPUs, summing to 3.1 h.", "r²SCAN single point, 2 runs (24 atoms, 144 k-points, spin-polarised, light settings): 3.3 to 12 min each on 32 vCPUs (Intel Xeon).", "r²SCAN relaxation, 3 runs (spin-polarised): from 9.5 min (12 atoms, 6×6×6 k-mesh, 10 steps) to 22 min (24 atoms, 108 k-points, 10 steps) on 16 vCPUs (Intel Xeon), summing to 52 min.", "r²SCAN single point with band energies, 4 runs (12 atoms, 8×8×8 k-mesh, spin-polarised): from 3.0 min (bands at 201 k-points) to 5.0 min (bands at 69 k-points) on 16 vCPUs (Intel Xeon), summing to 17 min.", "r²SCAN single point with density of states (12 atoms, 5×5×5 k-mesh, 10×10×10 k-mesh for the density of states, spin-polarised): 1.8 min on 16 vCPUs (Intel Xeon).", "r²SCAN+SOC single point with density of states (12 atoms, 5×5×5 k-mesh, 10×10×10 k-mesh for the density of states): 17 min on 16 vCPUs (Intel Xeon).", "Together these used 81 vCPU-hours."]}}